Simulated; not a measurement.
{"formula": "Ta7Mo", "space_group": "Pmmm", "property": "optical response and colour of a metal", "method": {"name": "r²SCAN", "program": "dft", "known_error": "In our tests on 21 metals, its reflectance near 633 nm missed the measured one by 4 percentage points in the median, but by 19 to 28 in copper, TiN and AuAl₂, and in an earlier test by 38 in VN."}, "notes": ["The spectrum is that of independent particles, without local fields or spin–orbit coupling. The free electrons' damping isn't calculated, but taken as 0.1 eV. The transitions between bands are smeared by 0.1 eV, and their lifetimes, which would smooth peaks and dips, are left out.", "A reflectance is a flat surface's at normal incidence, and the colour is that of its mirror reflection in daylight. They and ε are means over polarisations. The film is free-standing and has that mean ε, and the sunlight is AM1.5G. The sphere is far smaller than the wavelength, and a value for a range is a mean over photon energy. The dip is the lowest clear local minimum from 390 to 750 nm, and its place is only rough.", "The lowest plasmon is taken as the first energy at which ε₁ rises through zero with an ε₂ under 2, or under 5 if that zero is sharp. The strongest peak of energy loss can lie far higher. Over 8 eV ε₁ often grazes zero, so the plasmon can be many eV wide, and another zero could have counted. Its energy hasn't been tested against measurement."], "structure": {"cell": {"a": 3.28, "b": 4.656, "c": 9.272}, "sites": [["Ta", "1a", 0, 0, 0], ["Ta", "1c", 0, 0, 0.5], ["Ta", "1f", 0.5, 0.5, 0], ["Ta", "2r", 0, 0.5, 0.2612], ["Ta", "2s", 0.5, 0, 0.2462], ["Mo", "1h", 0.5, 0.5, 0.5]], "relaxed_in": "r²SCAN", "starting_structure": "a calculated one from the Alexandria database"}, "values": {"unscreened_plasma_energy_of_free_electrons_eV": 6.63, "least_unscreened_plasma_energy_over_polarisations_eV": 5.44, "polarisation_of_plasmon_and_onset": "along a", "lowest_plasmon_eV": 22.45, "interband_onset_eV": null, "reflectance_percent": {"450 nm": 47, "550 nm": 44, "633 nm": 49, "650 nm": 52}, "permittivity_at_633_nm": {"ε1": -2.3, "ε2": 12}, "dip_in_reflectance": {"wavelength_nm": 560, "reflectance_percent": 44}, "interband_ε2": {"0.5 eV": 104, "0.75 eV": 58, "1 eV": 23, "1.25 eV": 13, "1.5 eV": 10, "2 eV": 11, "3 eV": 17, "5 eV": 15}, "plasmonic_quality_−ε1/ε2_at_633_nm": 0.2, "colour_CIELAB": {"L*": 73, "a*": 3, "b*": -2, "C*": 4}, "sunlight_absorbed_by_an_opaque_piece_percent": 33, "daylight_through_a_10_nm_film_percent": 33, "width_of_hyperbolic_range_eV": 0.0, "absorption_of_a_small_sphere_in_water_um2_per_um3": {"400 to 700 nm": 16, "700 to 1350 nm": 4.7}, "mean_interband_ε2_from_800_to_2500_nm": 35}, "ground_state": {"method": "r²SCAN", "program": "dft", "energy_above_hull_meV_per_atom": 18, "magnetic_order": "none"}, "notes_on_the_results": {"notes": ["The free electrons' plasma energy is 6.63 eV (8.0 along a, 6.2 along b and 5.4 along c). The plasmon is given for light polarised along a, where the crystal conducts best. That polarisation's ε₁ first rises through zero at 2.07 eV, but with an ε₂ of 13 that is too damped to count as a plasmon. The lowest zero that is sharp, or has little loss, is the plasmon at 22.45 eV.", "Up to 8 eV, the mean ε₂ of the transitions between bands has local peaks of 17 at 3.2 eV and 20 at 5.6 eV. For light polarised along a, the ε₂ of the transitions between bands is already over 1 at 0.3 eV, the lowest energy that is looked at, so no onset is given. A clear window, in which it stays under 1 just above the plasmon, is looked for only where the plasmon lies under 5 eV.", "At 633 nm, depending on the polarisation, it reflects 49% along a, 48% along b and 51% along c, a contrast of 2 points by the unrounded values.", "Between 0.5 and 5 eV, a small sphere of it in water absorbs with its most prominent peak at 1.94 eV, where its cross-section for each volume is 18 μm² per μm³ and ε is −3.0 + 10i for the polarisation that absorbs most. By 5 eV that cross-section has risen further, to 30. The sphere's plasmon needs ε₁ near −3.5 and a small ε₂.", "From 4.05 eV to 4.31 eV, ε₁ is negative for one polarisation and positive for another, and that is the widest of several such stretches. But to count as hyperbolic it has to be larger in size than ε₂ in both, and no such range is 0.05 eV wide. Within that stretch it comes nearest at 4.20 eV, where ε is −0.21 + 14i along a, 1.4 + 14i along b and 1.2 + 13i along c."]}, "run_times": {"this_property": ["r²SCAN single point with independent-particle optics (8 atoms, 420 k-points, 210-point k-mesh for the optics, 139 bands, k·p interpolation between the k-points): 2.9 min on 4 vCPUs (Intel Xeon)."]}}